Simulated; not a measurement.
{"film": "Ir", "face": "Ir(111)", "precursor": "IrH(CO)4", "co_reactants": ["CH3CH(CH3)OH"], "about": "A calculated cycle of thermal atomic layer deposition (ALD), in growth on one face of the film itself, so it says nothing of nucleation on another material. Its values are calculated, and use a measurement only where they say so. The precursor and the process may never have been tried, and volatility wasn't calculated. * marks an adsorbed species, (g) a gas and (s) a solid. Formulas show which atoms are joined, and no multiple bonds.", "caveat": "In rev-vdW-DF2's tests of this slab with Cl, CO and an adatom, a finer k-mesh than the energies' moved an energy of adsorption by up to 0.02 eV (1.0%), a wider cell (where the site was the same) by 0.05 eV (2.3%), and more held layers by 0.06 eV (2.9%), where the percentages are of those energies' mean size.", "series": ["Thermal ALD on Ir(111) with CH3CH(CH3)OH, in which the metal's precursor changes", "Thermal ALD on Ir(111) from IrH(CO)4, in which the co-reactant changes", "Thermal ALD from IrH(CO)4 and CH3CH(CH3)OH, in which the film or its face changes"], "conditions": "IrH(CO)4 at 10 Pa for 2 s, then CH3CH(CH3)OH at 100 Pa for 10 s, each followed by 5 s in vacuum.", "method": {"slab": "The slab was cut from the crystal at rev-vdW-DF2's lattice (a = 3.859 Å), and is 11.1 Å thick, with its lowest 67% of atoms held.", "dft": "Plane-wave PAW DFT in our DFT code. Each adsorbed fragment and each step was calculated alone on a slab about 11 to 14 Å wide. Learned potentials proposed poses and paths, and rev-vdW-DF2 gave the structures and the adsorbates' harmonic vibrations. r²SCAN+rVV10, optB88-vdW and RPBE are single points on those. optB88-vdW is close kin to rev-vdW-DF2, so their agreement shows little. RPBE has no dispersion, and can leave a molecule unbound on those structures, which acts as a false barrier to its landing, so its kinetics means little for bulky precursors.", "network": "The steps were listed by rule: the loss of each ligand, the scissions of small fragments, chosen transfers of H and of ligands, and the ways to volatile products. A step outside that list may be faster. A metal complex or silane that any of our cycles doses is taken only in the pose in which it lands, even where a step makes it on the face. Some have a form that is lower by 0.2 to about 2 eV, so such a step can be far too slow. A larger ligand breaks down only by the one or two routes that a rough search with the learned potential PET-MAD found easiest, and takes H in one order. That choice matters: for one Ru precursor, adding other cycles' carbon fragments cut the growth 7 to 600 times, and the precursor's own deposition thousands of times.", "rates": "Harmonic transition-state theory, on the adsorbates' own modes less a saddle's lowest, with those under 50 cm⁻¹ raised to that, and ideal gases with their full entropy. There's no tunnelling, and equivalent paths count once. Diffusion and a molecule's landing in its adsorbed state are assumed to have no barrier. An atom joins or leaves a solid, with no barrier, as a bare adatom. On a flat face a lone one usually lies well above the solid, so the last ligand may leave more easily at a real step or island. A metal atom can also do so with one of the face's O, as at a kink, and in a further run with one halogen. Either can give etching, which may or may not be real. Where DFT's layers of a compound film's own elements, or of Al or Zn, gather into islands, atoms also pass straight between those and the solids, which can speed etching as well as growth, though a step's values are a lone adatom's. Other atoms first have to leave theirs.", "simulation": "Our own mean-field rate equations, with 15 sites a nm² and nothing fitted to measurements, ran from the clean face for up to 100 cycles. Residues can go on building up for thousands, so even a growth that isn't marked as still changing may later fall, or stop. By-products never return, one with a metal, Si or B but no C or H leaves no faster than its vapour pressure in that functional allows (where it isn't also a reactant, and the calculated solids and 100 Pa of O2 can make it up; RPBE's is often many powers of ten above the others', and can give false etching), and the face keeps its structure. In a cycle, residues stay on top and block the face, and a solid that their chemical potentials favour is only noted. The precursor was also run by itself, on the steps that all its cycles on this face share, and once more with its metal's carbides, nitrides, oxides and phosphides free to grow and one atomic layer of the film within reach. Any carbon of its own can also become graphite, with no barrier, in a third such run, and in no other. In those three its own O, and its N except on a nitride, are crowded as its other fragments are. No other solid has a surface of its own, so the model can miss the growth of an oxide that ends a real window. The cycles ended sooner only where they repeated exactly, or were very slow to integrate. Any others are marked as still changing if their deposit varied by over 5% plus 0.005 atoms a nm² in the last 30, unless they swing. A swing's mean can depend on the time steps. Bare foreign adatoms that are under 1e-20 a site name no solid, unless the face also holds islands of them, or bare carbon chains.", "crowding": "A fragment's binding weakens as in DFT's layers of it, or of one with the same two or more atoms other than H, and steeply beyond the densest, which a small cell can make too sharp for a large ligand. Any other, and NH3, is raised by the layer's spreading pressure times its van der Waals footprint, and if it's volatile by at most its binding. Any attraction in DFT's layers is left out, unless single atoms gather into islands. A gas with a calculated vapour pressure counts as volatile above 1e-4 Pa, a sharp switch that can itself start or stop the growth. Only this cycle's own layers lend their curves, so another cycle on this face may crowd the same fragment differently. A molecule that may lie on top of the layer takes almost no room, so one that evaporates slowly can pile up past a layer. A metal complex's saddle is raised as its reactants are, and any other by the mean of its two sides. There are no hydrogen bonds between unlike species, so NH3 and H2O are hindered too much. In 5678 of our rev-vdW-DF2 calculations of a fragment or a saddle in a layer of another, made after this rule was chosen, the mean rise was 0.52 eV, and 0.80 eV by this rule, whose mean error was 0.50 eV (77% of the rises' mean size). 40% of those layers were of O, CO, Cl or F, and 75% on pure metals. A full layer can jam, since a step's products need their whole size in it, which can give a false lack of growth. Growth can be very sensitive to those sizes: making one residue 7% smaller cut one cycle's a hundredfold, and giving fragments that differ only in H their own sizes, in place of one, moved some onsets by over 200 K, in several functionals alike. The model also assumes that H crowds only H, that bare metal atoms crowd only each other, that a co-reactant's own O, N, halogen, Si, B, Al or Zn species crowd only each other (but for O beside a halide or oxide precursor), and that all the rest crowd each other. In DFT's layers those groups do crowd each other. The assumption stands in for a real layer's defects and for reactions on top of it, so the groups' amounts can add up to more than a real face holds. One further run has a single group. Where a layer was calculated in two cells, and its lone fragment binds more strongly in the wider one than in the narrower, that gain is left out, as is any smaller repulsion."}, "checks_against_measurements": ["This model missed our pass mark against published processes (70% of each outcome right, and temperatures within 50 K, better than guessing their median and 75% in order). So did an earlier version, whose cases guided its changes. It ran at its own doses, on flat faces, and is fitted to no case, but wasn't built blind to any. Growth counted, self-limited or not, at any temperature that the paper tried, unless one foreign solid stayed favoured. The figures are rev-vdW-DF2's. Its new cases are too few for a pass. Of 6 processes that grew the metal, it grew it in 3, but all of those are just old cases with one more dose. In 6 that grew an oxide or a nitride, it grew no metal, but nothing else either. For 7 precursors, its temperatures of decomposition were a mean 219 K from the published ones (42% of the absolute temperature; +162 K with its sign), or 120 K (23%; +40 K) if their carbon can become graphite, against 85 K for guessing their median. Many of the published ones are only upper bounds, and one is disputed. On the old cases, which are no test of the changes, it grew the metal in 19 of the 24 that did (RPBE in 4, and rev-vdW-DF2 in 2 if every adsorbate crowds every other), and wrongly in 3 of the 11 that didn't. It was off by 78 K (16%; +58 K) in 18 lowest reported temperatures of growth, against 47 K for guessing, and by 267 K (50%; +255 K) in 8 of decomposition, or 126 K (24%; +37 K) with graphite, against 86 K. Temperatures outside 50 to 650 °C count as those ends, and without graphite 9 of the 15 precursors didn't decompose below 650 °C. Most of the processes that grew the metal burn the ligands of Ru, Rh or Ir, and none confirms the model's growth from a chloride, or of a silicide or an aluminide.", "Against the tabulated enthalpies of 26 whole reactions of 12 precursors (halides, carbonyls and RuO₄), for each molecule of precursor, the mean absolute error was 1.57 eV (47% of the mean size) in rev-vdW-DF2, 1.59 (47%) in r²SCAN+rVV10, 1.94 (57%) in optB88-vdW and 1.76 (52%) in RPBE. Every one was too far uphill in every method, so the methods' spread doesn't show this error. VASP repeated three of them in all but RPBE, and was a further 0.05 to 0.36 eV uphill (2% to 13% of the error). In rev-vdW-DF2, 93 differences between them of over 0.3 eV (5.1 on average) were 15% off, and 95% had the right sign. So rev-vdW-DF2 missed our pass mark (0.5 eV and 15%). For 3 that burn two precursors' ligands, the mean absolute error was 5.53 eV (8.9% of the mean size) in rev-vdW-DF2, 4.46 (7.1%) in r²SCAN+rVV10, 5.67 (9.1%) in optB88-vdW and 4.88 (7.8%) in RPBE. So rev-vdW-DF2 missed our pass mark (the same).", "Against 15 barriers of small molecules on Ru, Rh, Ir and NiAl, derived from measurements (three are those of functionals that match molecular beams, one of them RPBE), the mean absolute error was 0.41 eV (46% of the mean size) in rev-vdW-DF2, 0.50 (55%) in r²SCAN+rVV10, 0.35 (39%) in optB88-vdW and 0.16 (18%) in RPBE. On average rev-vdW-DF2 put the 7 from the gas 0.56 eV (77%) too low, the 5 splittings on the surface 0.29 eV (31%) too low and the 3 recombinations 0.28 eV (22%) too high. In rev-vdW-DF2, 29 differences between them of over 0.2 eV (0.87 on average) were 58% off, and 86% had the right sign. So rev-vdW-DF2 missed our pass mark (0.2 eV and 25%, with differences under 50% off and 85% right in sign). RPBE met it. Trends between faces are barely tested. No measured case had a halogen, a precursor or a large ligand, or was on Mo or a silicide.", "Against 9 binding energies of H, O and small molecules on Ru, Rh and Ir, derived from measurements, the mean absolute error was 0.33 eV (29% of the mean size) in rev-vdW-DF2, 0.49 (43%) in r²SCAN+rVV10, 0.33 (29%) in optB88-vdW and 0.29 (25%) in RPBE. In rev-vdW-DF2, all of them were too strong. RPBE's error is mostly that of NH₃ and two alkanes, which it binds too weakly or not at all. In rev-vdW-DF2, 7 differences between them of over 0.2 eV (0.61 on average) were 25% off, and 100% had the right sign. So rev-vdW-DF2 missed our pass mark (0.2 eV and 25%, with differences under 50% off and 85% right in sign). Trends between faces are barely tested. No measured case had a halogen, a precursor or a large ligand, or was on Mo or a compound."], "this_network": {"fragments": 57, "steps": {"with a saddle": 82, "with no saddle on their lowest proposed path": 2, "with an estimated top": 2, "dropped, since a fragment of theirs falls apart by itself": 1}, "layers": 10}, "how_steps_are_given": "Each functional's list is the reaction energy and the barrier (electronic, in eV), and log10 of the rate constant per second at 200, 300 and 400 °C. All are for the bare face, and count from reactants that lie apart, so crowding changes them. A rate is the constant times each reactant's coverage, and a landing's is for one site at its dose's pressure. The bonds and the prefactor are rev-vdW-DF2's, and the prefactor goes with the electronic barrier at 300 °C. The lists of fastest steps rank only scissions, chosen transfers and desorption, and not additions or most other reverse steps, which may be faster.", "cycle": {"simulation": "rev-vdW-DF2's at 75 °C", "outcome": "unlimited growth", "its last cycle's balance for each Ir atom, to two figures, without traces but with side reactions, which an endless supply of gas can make huge": "IrH(CO)4(g) → Ir(s) + 4 CO(g) + 0.5 H2(g)", "route": "One closed route along that cycle's net flows, for one unit of Ir. Others run beside it, so its net reaction needn't be the balance. On balance this route takes up no CH3CH(CH3)OH.", "net": {"reaction": "IrH(CO)4(g) → Ir(s) + 4 CO(g) + 1/2 H2(g)", "electronic energy, and free energy at 200, 300 and 400 °C with each gas at 1 bar, in eV": {"rev-vdW-DF2": [2.59, 0.12, -0.35, -0.81], "r²SCAN+rVV10": [2.79, 0.32, -0.15, -0.61], "optB88-vdW": [2.49, 0.02, -0.45, -0.91], "RPBE": [2.6, 0.12, -0.34, -0.81]}, "agreement": "The functionals agree on the sign at 300 °C, where they differ by up to 0.30 eV, or 93% of its mean size.", "by_other_methods": {"about": "Enthalpy at 298 K, partly from measurement. The gases and the solid's free atoms are in each method, in Gaussians, with rev-vdW-DF2's vibrations. The atoms condense by their elements' measured enthalpies of sublimation (CRC Handbook, 2000), and a compound forms from its elements in rev-vdW-DF2. It has no spin–orbit coupling, whose lowering of a heavy atom would put deposition further downhill. No rate or simulation uses it. Against the tabulated enthalpies of 12 reductions of gaseous halides and oxides by H₂, the mean absolute error was 0.46 eV (20% of the mean size) in ωB97M-V, 0.55 (23%) in ωB97M(2) and 0.35 (15%) in CCSD(T). So ωB97M-V missed our pass mark (0.5 eV and 15%). On the 26 reactions by which the slabs' methods were checked, the mean absolute error was 0.72 eV (21% of the mean size) in ωB97M-V, 0.85 (25%) in ωB97M(2) and 0.32 (9.4%) in CCSD(T). On the 3 that burn ligands, the mean absolute error was 1.68 eV (2.7% of the mean size) in ωB97M-V, 1.68 (2.7%) in ωB97M(2) and 0.32 (2.1%) in CCSD(T) (on the 1 that gave a value). No scored case had Rh or Ir.", "enthalpy_at_25_°C_eV": {"CCSD(T)": 1.64, "ωB97M-V": 1.5, "ωB97M(2)": 2.29}}}, "doses": [{"dose": "IrH(CO)4", "sum": "IrH(CO)4(g) → Ir(s) + 4 CO(g) + 1/2 H2(g)", "steps": [{"step": "IrH(CO)4(g) → IrH(CO)2* + 2 CO*", "note": "No minimum was found for IrH(CO)4*, whose pieces stand for it.", "rev-vdW-DF2": [-4.91, 0.0, 3.7, 3.6, 3.6], "r²SCAN+rVV10": [-5.63, 0.0, 3.7, 3.6, 3.6], "optB88-vdW": [-4.89, 0.0, 3.7, 3.6, 3.6], "RPBE": [-3.58, 0.0, 3.7, 3.6, 3.6]}, {"step": "IrH(CO)2* + CO* → IrH(CO)3*", "rev-vdW-DF2": [0.48, 0.5, 7.1, 8.0, 8.7], "r²SCAN+rVV10": [0.54, 0.56, 6.4, 7.5, 8.2], "optB88-vdW": [0.51, 0.51, 7.0, 8.0, 8.6], "RPBE": [0.57, 0.57, 6.4, 7.4, 8.2], "bonds_at_the_saddle": "Ir–C 2.43 Å", "log10_prefactor": 12.4}, {"step": "IrH(CO)3* → Ir(CO)3* + H*", "rev-vdW-DF2": [-0.15, 0.12, 12.3, 12.5, 12.7], "r²SCAN+rVV10": [-0.14, 0.14, 12.1, 12.3, 12.5], "optB88-vdW": [-0.17, 0.12, 12.3, 12.5, 12.6], "RPBE": [-0.15, 0.12, 12.3, 12.5, 12.7], "bonds_at_the_saddle": "Ir–H 2.63 Å", "log10_prefactor": 13.6}, {"step": "Ir(CO)3* → Ir(CO)2* + CO*", "rev-vdW-DF2": [-0.28, 0.08, 12.1, 12.2, 12.3], "r²SCAN+rVV10": [-0.33, 0.08, 12.0, 12.2, 12.3], "optB88-vdW": [-0.31, 0.05, 12.4, 12.5, 12.6], "RPBE": [-0.39, 0.05, 12.4, 12.5, 12.6], "bonds_at_the_saddle": "Ir–C 2.45 Å", "log10_prefactor": 12.9}, {"step": "Ir(CO)2* → Ir(CO)* + CO*", "rev-vdW-DF2": [-0.04, 0.29, 9.3, 9.8, 10.2], "r²SCAN+rVV10": [-0.11, 0.22, 10.0, 10.4, 10.7], "optB88-vdW": [-0.03, 0.3, 9.2, 9.7, 10.1], "RPBE": [0.04, 0.43, 7.8, 8.6, 9.2], "bonds_at_the_saddle": "Ir–C 2.98 Å", "log10_prefactor": 12.4}, {"step": "Ir(CO)* → Ir* + CO*", "rev-vdW-DF2": [0.11, 0.48, 7.4, 8.2, 8.8], "r²SCAN+rVV10": [0.08, 0.45, 7.6, 8.4, 9.0], "optB88-vdW": [0.12, 0.52, 6.9, 7.9, 8.5], "RPBE": [0.26, 0.73, 4.7, 6.0, 7.0], "bonds_at_the_saddle": "Ir–C 2.27 Å", "log10_prefactor": 12.4}, {"step": "CO* → CO(g)", "times": "4", "rev-vdW-DF2": [2.18, 2.18, -6.5, -2.7, 0.0], "r²SCAN+rVV10": [2.43, 2.43, -9.2, -4.8, -1.8], "optB88-vdW": [2.13, 2.13, -6.0, -2.3, 0.4], "RPBE": [1.8, 1.8, -2.5, 0.7, 2.9], "log10_prefactor": 16.5}, {"step": "2 H* → H2*", "times": "1/2", "rev-vdW-DF2": [0.96, 1.01, 4.0, 6.0, 7.3], "r²SCAN+rVV10": [1.18, 1.19, 2.2, 4.4, 6.0], "optB88-vdW": [0.88, 0.95, 4.7, 6.5, 7.8], "RPBE": [0.77, 0.93, 4.9, 6.7, 7.9], "bonds_at_the_saddle": "H–H 0.76 Å", "log10_prefactor": 14.9}, {"step": "H2* → H2(g)", "times": "1/2", "rev-vdW-DF2": [0.05, 0.05, 11.1, 11.0, 11.0], "r²SCAN+rVV10": [0.06, 0.06, 11.0, 10.9, 10.9], "optB88-vdW": [0.06, 0.06, 11.0, 10.9, 10.9], "RPBE": [-0.02, 0.0, 11.8, 11.6, 11.5], "log10_prefactor": 11.4}, {"step": "Ir* → Ir(s)", "reaction_energy_eV": {"rev-vdW-DF2": -1.83, "r²SCAN+rVV10": -1.93, "optB88-vdW": -1.73, "RPBE": -1.72}}]}]}, "competing_reactions": {"fastest_steps_of_each_reactant_and_ligand": {"CH3CH(CH3)OH*": [{"step": "CH3CH(CH3)OH* → CH3CH(CH3)OH(g)", "rev-vdW-DF2": [0.86, 0.86, 8.1, 9.6, 10.6], "r²SCAN+rVV10": [1.09, 1.09, 5.7, 7.6, 8.9], "optB88-vdW": [0.91, 0.91, 7.6, 9.1, 10.2], "RPBE": [-0.03, 0.0, 13.0, 13.1, 13.1], "log10_prefactor": 17.2}, {"step": "CH3CH(CH3)OH* → CH3CH(CH3)O* + H*", "rev-vdW-DF2": [0.05, 0.71, 7.0, 8.0, 8.6], "r²SCAN+rVV10": [-0.05, 0.75, 6.6, 7.6, 8.3], "optB88-vdW": [0.05, 0.75, 6.6, 7.6, 8.3], "RPBE": [0.33, 0.9, 5.0, 6.3, 7.2], "bonds_at_the_saddle": "O–H 1.46 Å", "log10_prefactor": 14.2}, {"step": "CH3CH(CH3)OH* → CH3C(CH3)OH* + H*", "rev-vdW-DF2": [-0.17, 0.8, 6.6, 7.8, 8.7], "r²SCAN+rVV10": [-0.3, 0.85, 6.1, 7.4, 8.4], "optB88-vdW": [-0.1, 0.86, 5.9, 7.3, 8.3], "RPBE": [0.25, 0.94, 5.1, 6.6, 7.7], "bonds_at_the_saddle": "C–H 1.86 Å", "log10_prefactor": 14.9}], "CO*": [{"step": "CO* → CO(g)", "values": "as above"}, {"step": "CO* → C* + O*", "rev-vdW-DF2": [1.25, 3.12, -20.5, -14.8, -10.8], "r²SCAN+rVV10": [1.18, 3.24, -21.8, -15.9, -11.8], "optB88-vdW": [1.36, 3.23, -21.7, -15.8, -11.7], "RPBE": [1.66, 3.49, -24.5, -18.1, -13.6], "bonds_at_the_saddle": "C–O 1.82 Å", "log10_prefactor": 12.6}]}, "the_precursor_alone": {"about": "One dose and purge of the precursor on the clean face at 400 °C, in rev-vdW-DF2's simulation.", "gases_given_off_less_taken_up_per_nm2": {"CO(g)": 460000, "IrH(CO)4(g)": -120000, "H2(g)": 58000}, "left_on_each_nm2": {}, "one_of_its_routes": "IrH(CO)4(g) → Ir(s) + 4 CO(g) + 1/2 H2(g)", "steps": [{"step": "IrH(CO)4(g) → IrH(CO)2* + 2 CO*", "values": "as above"}, {"step": "IrH(CO)2* → Ir(CO)2* + H*", "rev-vdW-DF2": [0.05, 0.18, 10.9, 11.2, 11.4], "r²SCAN+rVV10": [0.06, 0.18, 10.9, 11.1, 11.4], "optB88-vdW": [0.02, 0.2, 10.7, 11.0, 11.2], "RPBE": [0.03, 0.31, 9.5, 10.0, 10.4], "bonds_at_the_saddle": "Ir–H 2.36 Å", "log10_prefactor": 12.8}, {"step": "Ir(CO)2* → Ir(CO)* + CO*", "values": "as above"}, {"step": "Ir(CO)* → Ir* + CO*", "values": "as above"}, {"step": "CO* → CO(g)", "times": "4", "values": "as above"}, {"step": "2 H* → H2*", "times": "1/2", "values": "as above"}, {"step": "H2* → H2(g)", "times": "1/2", "values": "as above"}, {"step": "Ir* → Ir(s)", "values": "as above"}]}, "by_thermodynamics": {"about": "Each reactant's most favourable overall reaction by itself or with the film, whatever its rate, among the calculated solids and this network's gases, by rev-vdW-DF2's free energy at 300 °C.", "IrH(CO)4": {"reaction": "IrH(CO)4(g) → Ir(s) + 7/4 C(s) + 2 CO2(g) + 1/4 CH4(g)", "electronic energy, and free energy at 200, 300 and 400 °C with each gas at 1 bar, in eV": {"rev-vdW-DF2": [-2.73, -2.99, -3.06, -3.13], "r²SCAN+rVV10": [-2.81, -3.07, -3.14, -3.21], "optB88-vdW": [-2.6, -2.86, -2.94, -3.01], "RPBE": [-2.0, -2.26, -2.33, -2.4]}, "agreement": "The functionals agree on the sign at 300 °C, where they differ by up to 0.81 eV, or 28% of its mean size."}, "CH3CH(CH3)OH": {"reaction": "CH3CH(CH3)OH(g) → 1/2 C(s) + 1/2 CO2(g) + 2 CH4(g)", "electronic energy, and free energy at 200, 300 and 400 °C with each gas at 1 bar, in eV": {"rev-vdW-DF2": [-0.65, -1.7, -1.89, -2.07], "r²SCAN+rVV10": [-0.63, -1.68, -1.87, -2.05], "optB88-vdW": [-0.7, -1.75, -1.94, -2.12], "RPBE": [-0.94, -1.99, -2.18, -2.36]}, "agreement": "The functionals agree on the sign at 300 °C, where they differ by up to 0.31 eV, or 16% of its mean size."}}, "decomposition_in_the_gas": {"method": "Single points in Gaussian bases in our DFT code, on PBE0-D3(BJ) structures, for the single steps that a search with the learned potential OrbMol-v2 found likeliest. Saddles have transition-state theory's rates, and bonds that break without one a ceiling, from rejoining at every collision. The rates are for 10 Pa of the vapour in 100 Pa of N2, and are forward ones alone, so less is lost where the products rejoin. Surfaces, chains and routes of several steps aren't counted, and can be far faster. Against 5 measured rates of silanes' and aluminium alkyls' eliminations at high pressure, the rates were off by a mean factor of 18.1 in ωB97M-V, 19.8 in PBE0-D3(BJ) and 86.0 in r²SCAN-D4. As free-energy barriers, in ωB97M-V, 8 differences between them of over 0.2 eV (0.68 on average) were 29% off, and 100% had the right sign. So ωB97M-V missed our pass mark (tenfold, with differences under 50% off and 85% right in sign). No transition metal's rate was checked, nor the slowing at low pressure. These rates aren't in the simulation.", "IrH(CO)4": {"fastest_at_400_°C": "IrH(CO)4 → IrH(CO)3 + CO", "log10 of a ceiling on the calculated channels' forward rate per second at 200, 300 and 400 °C": {"ωB97M-V": [4.3, 5.4, 6.0], "PBE0-D3(BJ)": [3.1, 4.5, 5.4], "r²SCAN-D4": [2.6, 4.2, 5.2], "ωB97M(2)": [3.8, 5.0, 5.8], "CCSD(T)": [4.7, 5.6, 6.1]}}, "CH3CH(CH3)OH": {"fastest_at_400_°C": "CH3CH(CH3)OH → CH3CHCH2 + H2O", "log10 of the calculated channels' forward rate per second at 200, 300 and 400 °C": {"ωB97M-V": [-16.1, -10.9, -7.3], "PBE0-D3(BJ)": [-15.7, -10.5, -6.9], "r²SCAN-D4": [-14.0, -9.2, -5.6], "ωB97M(2)": [-16.6, -11.3, -7.6], "CCSD(T)": [-16.9, -11.6, -7.8]}}}}, "simulated_growth": {"about": "Simulated every 25 °C. Growth is the metal's atoms a nm² in the last cycle, and counts from 0.15. It's unlimited, as in chemical vapour deposition, if it's over 30 or if a dose of the precursor by itself still deposits over a quarter as much after 200 to 1,900 s of it, on the shared steps, which lack any traps or routes that this cycle's add. That deposit may then still be changing, by tenfold or more. What one reactant deposits otherwise is named at about that share, and etching is a net loss of the metal. Such rates assume an endless supply of gas. Self-limited growth needn't be saturated, since the cycle may clear the residues that stop a reactant by itself. A window is where growth is self-limited, the metal's share of the deposit is within 9 at.% of the film's, the precursor doesn't go on depositing with its residues, and no foreign solid is named. One is named only if it's favoured at the end of every dose (in unlimited growth, of the precursor's), among the elements and the incomplete set of compounds, nearly all binary, that were calculated. The face also has to hold over one atom a nm² of each of its foreign elements, even if only in whole ligands, so a solid may be favoured within a window too. Of several, the one that gains most for each of its atoms is named, though another may be more stable. All four functionals put every checked deposition from a halide, a carbonyl or RuO4 too far uphill, by about half of its enthalpy's mean size, so a lack of growth, or etching, may be false even where they agree.", "doubt": "The precursor's carbon has no sink in the model's main runs, so any that stays shuts the face, and limits the growth by assumption. A lack of deposition by the precursor alone, or a window's upper end, is therefore no sign that it's stable. In the other limit, if its carbon can also become graphite with no barrier, which may be too easy, the precursor alone first goes on depositing at 75 °C in rev-vdW-DF2. Only bare C atoms and chains become graphite, so any other fragments can jam the face, and delay that by over 100 K.", "rev-vdW-DF2": {"outcomes": {"50 °C": "no growth of Ir", "75 to 100 °C": "unlimited growth", "125 to 650 °C": "unlimited growth, with solid C favoured"}, "°C": [100, 150, 200, 250, 300, 350, 400], "Ir in a cycle": [4.5, 88, 1800, 20000, 120000, 120000, 120000], "Ir from the precursor alone, with no sink for its carbon": [3.6, 88, 1800, 20000, 120000, 120000, 120000], "Ir from the precursor alone, if its residues can form solids, and its carbon graphite, with no barrier": [3.6, 88, 1800, 20000, 120000, 120000, 120000], "C left in broken ligands by its first dose": [0, 0, 0, 0, 0, 0, 0], "at_50_°C_where_the_cycles_give_no_growth": {"left_on_each_nm2": {"Ir(CO)3*": 3.0, "H*": 0.59, "CO*": 0.33}, "most_limiting_step": "CO* → CO(g), in the dose and purge of IrH(CO)4. Its barrier on the bare face is 2.18 eV. Made ten times faster both ways, it raises the growth a few cycles later from 0.1 to 0.42, the most of 5 tried that pile up no residue. Over the last 20 of 200 more cycles the mean growth is 0.42 with that haste, and 0.1 without."}}, "r²SCAN+rVV10": {"outcomes": {"50 to 75 °C": "no growth of Ir", "100 to 650 °C": "unlimited growth, with solid C favoured"}, "°C": [100, 150, 200, 250, 300, 350, 400], "Ir in a cycle": [3.0, 15, 310, 3900, 32000, 120000, 120000], "Ir from the precursor alone, with no sink for its carbon": [1.9, 15, 310, 4200, 34000, 120000, 120000], "Ir from the precursor alone, if its residues can form solids, and its carbon graphite, with no barrier": [1.9, 15, 310, 4200, 34000, 120000, 120000], "C left in broken ligands by its first dose": [0, 0, 0, 0, 0, 0, 0], "at_75_°C_where_the_cycles_give_no_growth": {"left_on_each_nm2": {"Ir(CO)3*": 2.8, "H*": 2.5, "CO*": 0.91, "IrH(CO)3*": 0.071}, "most_limiting_step": "CO* → CO(g), in the dose and purge of IrH(CO)4. Its barrier on the bare face is 2.43 eV. Made ten times faster both ways, it raises the growth a few cycles later from 0.091 to 0.43, the most of 5 tried that pile up no residue. Over the last 20 of 200 more cycles the mean growth is 1.4 with that haste, and 0.091 without."}}, "optB88-vdW": {"outcomes": {"50 °C": "no growth of Ir", "75 to 125 °C": "unlimited growth", "150 to 650 °C": "unlimited growth, with solid C favoured"}, "°C": [100, 150, 200, 250, 300, 350, 400], "Ir in a cycle": [6.8, 160, 3100, 32000, 130000, 120000, 120000], "Ir from the precursor alone, with no sink for its carbon": [6.0, 160, 3100, 32000, 130000, 120000, 120000], "Ir from the precursor alone, if its residues can form solids, and its carbon graphite, with no barrier": [6.0, 160, 3100, 32000, 130000, 120000, 120000], "C left in broken ligands by its first dose": [0, 0, 0, 0, 0, 0, 0], "at_50_°C_where_the_cycles_give_no_growth": {"left_on_each_nm2": {"Ir(CO)3*": 2.8, "CO*": 0.44, "Ir(CO)2*": 0.2, "H*": 0.2}, "most_limiting_step": "CO* → CO(g), in the dose and purge of IrH(CO)4. Its barrier on the bare face is 2.13 eV. Made ten times faster both ways, it raises the growth a few cycles later from 0.15 to 0.71, the most of 5 tried that pile up no residue. Over the last 20 of 200 more cycles the mean growth is 0.71 with that haste, and 0.15 without."}}, "RPBE": {"outcomes": {"50 °C": "no growth of Ir", "75 to 650 °C": "unlimited growth"}, "°C": [100, 150, 200, 250, 300, 350, 400], "Ir in a cycle": [5.0, 110, 2100, 23000, 120000, 120000, 120000], "Ir from the precursor alone, with no sink for its carbon": [3.5, 110, 2100, 23000, 120000, 120000, 120000], "Ir from the precursor alone, if its residues can form solids, and its carbon graphite, with no barrier": [3.5, 110, 2100, 23000, 120000, 120000, 120000], "C left in broken ligands by its first dose": [0, 0, 0, 0, 0, 0, 0], "at_50_°C_where_the_cycles_give_no_growth": {"left_on_each_nm2": {"Ir(CO)2*": 3.7, "H*": 0.08, "CO*": 0.053}, "most_limiting_step": "Ir(CO)* → Ir* + CO*, in the dose and purge of IrH(CO)4. Its barrier on the bare face is 0.73 eV. Made ten times faster both ways, it raises the growth a few cycles later from 0.058 to 0.18, the most of 6 tried that pile up no residue. Over the last 20 of 200 more cycles the mean growth is 0.18 with that haste, and 0.058 without. It makes a bare adatom, which real growth may not need."}}, "rev-vdW-DF2, if every adsorbate crowds every other": {"50 °C": "no growth of Ir", "75 to 150 °C": "unlimited growth", "175 to 325 °C": "unlimited growth, with solid C favoured", "350 °C": "unlimited growth", "375 to 650 °C": "unlimited growth, with solid C favoured"}}, "one_simulated_cycle": {"about": "Cycle 42 of rev-vdW-DF2's simulation at 75 °C, on each nm². Only the largest amounts are given.", "doses": [{"dose": "IrH(CO)4", "gases_given_off_less_taken_up": {"CO(g)": 5.6, "IrH(CO)4(g)": -1.4, "H2(g)": 0.52}, "left_after_its_purge": {"Ir(CO)3*": 2.4, "CO*": 2.0, "H*": 0.6, "Ir(CO)2*": 0.056}}, {"dose": "CH3CH(CH3)OH", "gases_given_off_less_taken_up": {"H2(g)": 0.17, "CO(g)": 0.0078}, "left_after_its_purge": {"CO*": 3.8, "Ir(CO)3*": 1.8, "H*": 0.26}}]}, "simulated_window_up_to_400_°C": {"rev-vdW-DF2": "none", "r²SCAN+rVV10": "none", "optB88-vdW": "none", "RPBE": "none", "agreement": "No functional has one.", "rev-vdW-DF2, if every adsorbate crowds every other": "none"}}